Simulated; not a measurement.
{"formula": "K3AlP2", "space_group": "P-1", "property": "electric field gradients and quadrupole couplings", "method": {"name": "r²SCAN+rVV10", "program": "dft", "known_error": "In our tests on 74 crystals, 83 quadrupole couplings of various elements lay typically 10% from the measured ones, and within 25% four times in five, though small ones can be far off."}, "notes": ["The gradients are for atoms at rest. Vzz is the tensor's principal value of largest size. A coupling is the size of eQVzz/h, for the isotope's tabulated quadrupole moment Q (Stone, IAEA, INDC(NDS)-0833, 2021). A site's number counts its element's sites in the structure's order."], "caution": "Some of these results are doubtful; see the notes after them.", "structure": {"cell": {"a": 8.789, "b": 11.744, "c": 15.141, "alpha": 72.58, "beta": 73.25, "gamma": 71.86}, "sites": [["K", "2i", 0.0134, 0.3792, 0.0851], ["K", "2i", 0.0092, 0.425, 0.6597], ["K", "2i", 0.0367, 0.0813, 0.2432], ["K", "2i", 0.1552, 0.0842, 0.807], ["K", "2i", 0.1785, 0.9197, 0.4719], ["K", "2i", 0.2809, 0.2485, 0.8818], ["K", "2i", 0.31, 0.7624, 0.1821], ["K", "2i", 0.3222, 0.398, 0.194], ["K", "2i", 0.326, 0.6217, 0.482], ["K", "2i", 0.3371, 0.573, 0.7448], ["K", "2i", 0.4642, 0.9004, 0.6504], ["K", "2i", 0.4796, 0.1075, 0.0874], ["Al", "2i", 0.0927, 0.8574, 0.9912], ["Al", "2i", 0.1399, 0.2669, 0.4462], ["Al", "2i", 0.3434, 0.6114, 0.9904], ["Al", "2i", 0.3491, 0.2213, 0.5748], ["P", "2i", 0.0126, 0.7072, 0.6568], ["P", "2i", 0.0911, 0.6615, 0.1056], ["P", "2i", 0.1363, 0.1286, 0.5918], ["P", "2i", 0.1722, 0.0128, 0.0377], ["P", "2i", 0.2805, 0.7803, 0.8576], ["P", "2i", 0.3422, 0.3688, 0.4307], ["P", "2i", 0.406, 0.4092, 0.9604], ["P", "2i", 0.4954, 0.828, 0.318]], "relaxed_in": "r²SCAN+rVV10", "starting_structure": "a measured one from the Crystallography Open Database"}, "values": {"sites": {"K1": {"Vzz_1e21_V_per_m2": -2.87, "asymmetry": 0.92, "isotope": "39K", "quadrupole_coupling_size_MHz": 4.18, "highest_NQR_line_MHz": 2.37}, "K2": {"Vzz_1e21_V_per_m2": 2.56, "asymmetry": 0.32, "isotope": "39K", "quadrupole_coupling_size_MHz": 3.73, "highest_NQR_line_MHz": 1.9}, "K3": {"Vzz_1e21_V_per_m2": -3.13, "asymmetry": 0.32, "isotope": "39K", "quadrupole_coupling_size_MHz": 4.56, "highest_NQR_line_MHz": 2.32}, "K4": {"Vzz_1e21_V_per_m2": -2.77, "asymmetry": 0.83, "isotope": "39K", "quadrupole_coupling_size_MHz": 4.04, "highest_NQR_line_MHz": 2.24}, "K5": {"Vzz_1e21_V_per_m2": 2.63, "asymmetry": 0.5, "isotope": "39K", "quadrupole_coupling_size_MHz": 3.83, "highest_NQR_line_MHz": 1.99}, "K6": {"Vzz_1e21_V_per_m2": 1.37, "asymmetry": 0.43, "isotope": "39K", "quadrupole_coupling_size_MHz": 2.0, "highest_NQR_line_MHz": 1.03}, "K7": {"Vzz_1e21_V_per_m2": 3.12, "asymmetry": 0.9, "isotope": "39K", "quadrupole_coupling_size_MHz": 4.55, "highest_NQR_line_MHz": 2.56}, "K8": {"Vzz_1e21_V_per_m2": 2.33, "asymmetry": 0.72, "isotope": "39K", "quadrupole_coupling_size_MHz": 3.4, "highest_NQR_line_MHz": 1.84}, "K9": {"Vzz_1e21_V_per_m2": 3.14, "asymmetry": 0.62, "isotope": "39K", "quadrupole_coupling_size_MHz": 4.57, "highest_NQR_line_MHz": 2.43}, "K10": {"Vzz_1e21_V_per_m2": -1.83, "asymmetry": 0.68, "isotope": "39K", "quadrupole_coupling_size_MHz": 2.66, "highest_NQR_line_MHz": 1.43}, "K11": {"Vzz_1e21_V_per_m2": 1.87, "asymmetry": 0.72, "isotope": "39K", "quadrupole_coupling_size_MHz": 2.73, "highest_NQR_line_MHz": 1.48}, "K12": {"Vzz_1e21_V_per_m2": -2.6, "asymmetry": 0.7, "isotope": "39K", "quadrupole_coupling_size_MHz": 3.79, "highest_NQR_line_MHz": 2.04}, "Al1": {"Vzz_1e21_V_per_m2": 0.66, "asymmetry": 0.37, "Vzz_axis": "at 75° to its shortest bond (to P)", "isotope": "27Al", "quadrupole_coupling_size_MHz": 2.35, "highest_NQR_line_MHz": 0.688}, "Al2": {"Vzz_1e21_V_per_m2": 5.92, "asymmetry": 0.51, "Vzz_axis": "at 89° to its shortest bond (to P)", "isotope": "27Al", "quadrupole_coupling_size_MHz": 21.0, "highest_NQR_line_MHz": 6.02}, "Al3": {"Vzz_1e21_V_per_m2": -0.35, "asymmetry": 0.57, "Vzz_axis": "at 36° to its shortest bond (to P)", "isotope": "27Al", "quadrupole_coupling_size_MHz": 1.24, "highest_NQR_line_MHz": 0.353}, "Al4": {"Vzz_1e21_V_per_m2": 5.64, "asymmetry": 0.52, "Vzz_axis": "at 89° to its shortest bond (to P)", "isotope": "27Al", "quadrupole_coupling_size_MHz": 20.0, "highest_NQR_line_MHz": 5.73}, "P1": {"Vzz_1e21_V_per_m2": -3.52, "asymmetry": 0.52}, "P2": {"Vzz_1e21_V_per_m2": -2.95, "asymmetry": 0.4}, "P3": {"Vzz_1e21_V_per_m2": 2.0, "asymmetry": 0.73}, "P4": {"Vzz_1e21_V_per_m2": -3.71, "asymmetry": 0.47}, "P5": {"Vzz_1e21_V_per_m2": -2.98, "asymmetry": 0.27}, "P6": {"Vzz_1e21_V_per_m2": 1.47, "asymmetry": 0.82}, "P7": {"Vzz_1e21_V_per_m2": 1.99, "asymmetry": 0.56}, "P8": {"Vzz_1e21_V_per_m2": -4.66, "asymmetry": 0.23}}}, "ground_state": {"method": "r²SCAN+rVV10", "program": "dft", "energy_above_hull_meV_per_atom": 0, "magnetic_order": "none"}, "notes_on_the_results": {"notes": ["By Löwdin's projections, Al1's p orbital along the axis of Vzz holds 0.66 electrons, and the two across it 0.64 each on average; Al2's p orbital along the axis of Vzz holds 0.62 electrons, and the two across it 0.69 each on average; Al4's p orbital along the axis of Vzz holds 0.63 electrons, and the two across it 0.68 each on average. These counts move charge from anions to cations, so they compare only between sites with like neighbours, and to about 0.03 electron. In our tests an imbalance of under 0.2 electron followed the gradient poorly.", "Where the asymmetry is near 1, Vzz's sign and axis say little.", "The remaining notes are on the crystal's structure and ground state.", "An estimate puts this formula's other structure higher. It rests on a stored DFT result in the DFT code's r²SCAN, shifted by a fit to the scale of the DFT code's r²SCAN+rVV10. Only the shift depends on a structure that a learned potential relaxed.", "At its size, the gap in r²SCAN+rVV10 is typically 20 to 40% too narrow, by our tests, and can be under half the real one."]}, "run_times": {"this_property": ["r²SCAN+rVV10 single point with electric field gradients (48 atoms, 32 k-points): 44 s on 16 vCPUs (AMD EPYC).", "r²SCAN+rVV10 single point (48 atoms, 32 k-points): 73 s on 16 vCPUs (AMD EPYC).", "Together these used 31 vCPU-minutes."]}}